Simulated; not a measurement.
{"material": "amorphous Ga₂₉S₇₁", "family": "infrared chalcogenide glasses", "design": {"base": "S", "second": "Ga", "second_percent": 29, "third": null, "third_percent": 0, "fourth": null, "fourth_percent": 0}, "nominal_atomic_percent": {"Ga": 29.0, "S": 71.0}, "method": "One cell of this glass, which learned potentials quenched from the melt and DFT then relaxed. One cell's values scatter about the glass's. The melts were cooled under a load, which was chosen to bring six trial glasses near their measured densities. So fast a quench leaves more disorder than a real glass has, and the composition may really crystallise or unmix. VASP then calculated the cells in r²SCAN+rVV10 at one k-point, without spin. A cell counts as relaxed if no force is over 0.15 eV/Å. A learned potential proposes how the ions follow a strain or a field, and directions in which it slides are pinned. That can leave one cell's modulus a fifth too high. The moduli are Voigt's averages, an upper bound. Neighbours are counted within 0.4 Å of the sum of their covalent radii but not across four-membered rings, and their means are over the atoms. The mean bond length averages each kind of bond's median. The formation energy is from the elements' crystals and molecules, whose runs had their own cutoff and k-meshes, with no correction. The electrons' responses are plain r²SCAN's. The spectrum is of independent electrons on a finer mesh, with the empty bands raised by HSE06's shift. Tauc's line is fitted where α is 100,000 to 400,000 per cm. The index is at 1550 nm, from that spectrum alone. The index leaves out the defects' absorption, below the Tauc gap or under 0.25 eV in r²SCAN. A nearly gapless cell's index can be a fifth from the others'.", "check_against_measurements": {"summary": "Against measurements on chalcogenide films and glasses, this method's mean error, and its root-mean-square error in a change, were: density 3% low and 4% (32 cases, and 1 with no value); Young's modulus 14% low and 20% (32 cases); index 7% high and 11% (18 cases); dielectric constant κ 4% high and 24% (8 cases, and 2 with no value); Tauc gap 22% low and 29% (27 cases). Over amorphous materials of all sorts, they were 1% high and 2% for 50 bond lengths, and 1% high and 13% for 53 coordination numbers. Between like materials the Tauc gap did no better than predicting no change. There were too few cases to judge dielectric constant κ. No formation energy or thermal conductivity was compared.", "properties": {"density": {"bar": "met", "least_change_taken_as_resolved": "10%"}, "Young's modulus": {"bar": "missed, with an error in a change of 20%, against a bar of 13% and 44% for predicting no change", "least_change_taken_as_resolved": "22%"}, "refractive index": {"bar": "missed, with an error in a change of 11%, against a bar of 3.5% and 22% for predicting no change", "least_change_taken_as_resolved": "13%"}, "mean bond length": {"bar": "missed, with an error in a change of 2.7% among films, against a bar of 2% and 22% for predicting no change", "least_change_taken_as_resolved": "4%"}, "mean coordination number": {"bar": "missed, with an error in a change of 13% (15% among films), against a bar of 10% and 69% for predicting no change", "least_change_taken_as_resolved": "17%"}}, "failed": {"Tauc gap, between like materials": "an error in a change of 29%, against a bar of 9% and 24% for predicting no change"}}, "atoms_in_the_cell": {"Ga": 30, "S": 73}, "density_g_per_cm3": 2.922, "mean_coordination": 2.796, "mean_bond_length_angstrom": 2.251, "formation_energy_ev_per_atom": -0.415, "failures": ["It gave no elastic constants. The learned potential, which proposes the ions' moves, kept sliding into other minima."], "structure_from_the_learned_potential": {"cubic_cell_side_angstrom": 13.597, "positions_angstrom": {"Ga": [[11.152, 11.479, 4.234], [5.848, 7.252, 0.34], [9.003, 4.764, 10.452], [7.069, 11.916, 7.758], [3.788, 4.812, 3.042], [10.929, 9.188, 9.162], [4.095, 7.168, 10.431], [10.687, 12.137, 11.082], [3.086, 10.42, 11.587], [2.782, 7.818, 4.301], [11.302, 10.782, 0.517], [2.785, 4.401, 9.638], [9.401, 1.696, 0.344], [1.155, 2.726, 7.148], [9.321, 0.199, 6.132], [7.414, 11.952, 4.2], [11.815, 1.852, 4.178], [13.252, 9.336, 3.524], [7.739, 12.456, 1.106], [8.833, 4.989, 0.562], [11.716, 8.396, 5.889], [1.268, 2.019, 3.642], [7.213, 2.188, 8.213], [12.408, 3.275, 0.783], [5.186, 8.965, 5.68], [2.116, 2.509, 0.32], [3.981, 5.165, 12.706], [6.53, 5.016, 8.545], [4.059, 0.567, 6.808], [6.585, 6.533, 3.53]], "S": [[0.731, 10.508, 11.962], [9.522, 13.591, 1.779], [0.209, 8.06, 8.467], [6.605, 7.43, 6.597], [11.911, 11.138, 9.546], [5.804, 6.271, 11.819], [0.18, 0.898, 8.16], [11.475, 13.533, 5.335], [0.859, 4.4, 8.559], [3.333, 2.632, 6.632], [7.748, 3.111, 0.915], [0.894, 12.878, 7.179], [9.877, 2.91, 3.758], [13.025, 1.505, 2.261], [8.939, 8.872, 10.81], [1.551, 0.326, 13.548], [5.623, 9.481, 13.52], [7.114, 3.364, 10.214], [4.075, 2.874, 12.577], [9.262, 12.098, 7.587], [7.763, 6.885, 1.516], [8.159, 0.853, 11.96], [9.982, 8.574, 7.271], [11.173, 2.374, 12.784], [11.405, 8.59, 13.427], [1.719, 9.126, 2.815], [9.517, 1.883, 7.761], [11.714, 12.623, 12.944], [7.632, 0.526, 4.777], [4.363, 5.812, 8.594], [3.617, 12.613, 11.341], [8.917, 10.323, 0.333], [5.88, 4.44, 3.608], [8.304, 6.332, 9.003], [1.689, 13.406, 4.511], [3.616, 13.011, 4.768], [6.495, 10.97, 9.77], [9.087, 13.592, 10.33], [11.111, 3.905, 9.955], [9.61, 5.86, 12.295], [12.392, 7.528, 9.874], [6.776, 13.192, 12.765], [5.882, 0.297, 8.232], [3.846, 6.239, 1.072], [5.99, 11.142, 5.899], [2.747, 12.422, 7.732], [12.765, 10.443, 5.572], [12.508, 11.265, 2.368], [11.039, 5.081, 1.632], [3.481, 2.444, 10.627], [8.032, 7.143, 5.176], [13.561, 3.145, 5.141], [3.422, 13.141, 13.3], [3.071, 8.825, 6.307], [3.541, 9.192, 9.789], [3.119, 2.581, 2.457], [11.409, 4.396, 8.007], [5.058, 8.275, 3.475], [10.669, 4.801, 3.649], [2.232, 5.646, 4.35], [0.718, 8.51, 11.993], [6.536, 3.678, 6.736], [9.714, 3.841, 7.004], [7.085, 9.065, 9.626], [0.699, 4.187, 0.045], [3.605, 9.676, 0.077], [11.622, 7.787, 3.734], [13.304, 7.894, 0.065], [8.775, 10.668, 11.874], [2.336, 5.904, 11.351], [9.173, 10.569, 3.838], [6.088, 11.8, 2.391], [13.417, 7.07, 6.743]]}}, "structure_relaxed_by_dft": {"cubic_cell_side_angstrom": 13.605, "positions_angstrom": {"Ga": [[11.172, 11.528, 4.315], [5.841, 7.327, 0.238], [8.729, 4.774, 10.501], [7.051, 11.922, 7.831], [3.69, 4.885, 2.967], [10.965, 9.112, 9.241], [4.137, 7.18, 10.332], [10.769, 12.09, 11.051], [2.963, 10.285, 11.564], [2.863, 7.897, 4.275], [11.22, 10.914, 0.589], [2.741, 4.453, 9.611], [9.378, 1.639, 0.309], [1.222, 2.671, 7.07], [9.365, 0.134, 6.234], [7.432, 12.056, 4.238], [11.769, 1.877, 4.186], [13.382, 9.456, 3.583], [7.669, 12.479, 1.09], [8.845, 4.953, 0.593], [11.789, 8.473, 5.909], [1.254, 2.029, 3.617], [7.257, 2.186, 8.209], [12.378, 3.313, 0.825], [5.326, 9.06, 5.58], [2.05, 2.638, 0.293], [3.91, 5.242, 12.663], [6.459, 4.963, 8.52], [4.156, 0.621, 6.702], [6.542, 6.512, 3.419]], "S": [[0.629, 9.686, 11.941], [9.514, 13.547, 1.764], [0.187, 7.997, 8.567], [7.131, 7.941, 6.524], [12.009, 11.051, 9.535], [5.791, 6.247, 11.755], [0.571, 0.897, 8.361], [11.519, 13.581, 5.421], [0.878, 4.415, 8.412], [3.372, 2.646, 6.362], [7.714, 3.087, 0.813], [0.958, 12.815, 7.29], [9.798, 2.916, 3.828], [12.976, 1.512, 2.257], [8.966, 8.866, 10.814], [1.386, 0.492, 13.473], [5.752, 9.526, 13.269], [6.935, 3.324, 10.226], [4.003, 2.942, 12.559], [9.258, 11.966, 7.583], [7.773, 6.894, 1.435], [8.163, 0.797, 11.951], [10.059, 8.437, 7.307], [11.198, 2.334, 12.807], [11.555, 8.709, 13.327], [1.885, 9.434, 2.938], [9.594, 1.819, 7.949], [11.852, 12.601, 12.884], [7.692, 0.604, 4.89], [4.334, 5.811, 8.48], [2.716, 12.493, 11.02], [8.894, 10.356, 0.354], [5.794, 4.431, 3.477], [8.23, 6.291, 8.963], [1.636, 13.392, 4.33], [3.486, 12.864, 4.79], [6.45, 10.983, 9.824], [9.082, 13.497, 10.335], [11.011, 3.992, 10.107], [9.722, 5.716, 12.266], [12.382, 7.375, 9.9], [6.707, 13.235, 12.77], [5.86, 0.348, 8.259], [3.825, 6.369, 1.005], [5.917, 11.285, 5.928], [2.863, 12.287, 7.373], [12.817, 10.509, 5.643], [12.491, 11.339, 2.415], [10.984, 5.086, 1.683], [3.361, 2.494, 10.632], [7.931, 6.62, 5.265], [13.555, 3.136, 5.139], [3.15, 13.294, 12.833], [3.296, 8.666, 6.361], [3.569, 9.21, 9.723], [3.079, 2.644, 2.406], [11.388, 4.452, 8.235], [5.15, 8.331, 3.399], [10.577, 4.817, 3.694], [2.091, 5.79, 4.167], [1.202, 8.361, 13.262], [6.722, 3.69, 6.67], [9.977, 3.615, 6.995], [7.072, 9.101, 9.632], [0.616, 4.329, 0.086], [3.811, 10.021, 0.066], [11.89, 7.766, 3.779], [13.041, 7.83, 0.666], [8.873, 10.634, 11.892], [2.295, 6.024, 11.273], [9.177, 10.612, 3.955], [6.062, 11.874, 2.467], [13.486, 7.084, 6.814]]}}, "run_times": ["melt and quench on a learned NEP in LAMMPS, and an anneal on PET-MAD-S 1.6, 6 runs (97 to 103 atoms): 1,140 to 1,294 s each on 4 vCPUs (AMD EPYC).", "r²SCAN+rVV10 relaxation in VASP, 6 runs (97 to 103 atoms): 583 to 2,148 s each on 16 vCPUs (AMD EPYC, Intel Xeon).", "a step, with no result, 4 runs: 95 to 172 s each on 16 vCPUs (AMD EPYC).", "r²SCAN+rVV10 elastic constants in VASP, 4 runs (97 to 103 atoms): 742 to 1,865 s each on 16 vCPUs (AMD EPYC, Intel Xeon).", "HSE06 levels in VASP, 4 runs (97 to 103 atoms): 238 to 1,353 s each on 16 vCPUs (AMD EPYC).", "r²SCAN optical spectrum in VASP, 4 runs (97 to 103 atoms): 662 to 915 s each on 16 vCPUs (AMD EPYC, Intel Xeon).", "r²SCAN+rVV10 elastic constants in VASP, with no result, 2 runs: 316 to 424 s each on 16 vCPUs (AMD EPYC)."]}